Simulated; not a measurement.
{"formula": "ZnNiGeO4", "space_group": "P4_122", "property": "Bader charges", "method": {"name": "r²SCAN+U (U = 2.4 eV on Ni), with Bader's analysis of the density", "program": "our DFT code", "known_error": "In our tests on over 100 crystals, our DFT code's and VASP's mean charges of an element differed by 0.01 e in the median, and by about 0.3 e at most, in perchlorates, where our DFT code's match a calculation with all the electrons."}, "notes": ["A Bader charge is not an oxidation state: in a salt it's usually smaller, and in an alloy it also counts how the atoms share the space.", "Our own script averages the atoms' charges, and gives any maximum of the density on a bond between two like atoms of a non-metal or metalloid to those atoms.", "The remaining notes are on the crystal's structure and ground state.", "In our tests on oxides of divalent Mn or Ni, the gap in r²SCAN with a U was mostly too narrow, by up to 1.8 eV.", "r²SCAN+U can choose the wrong magnetic order, or give one to a crystal that really has none."], "values": {"mean_charges_e": {"Zn": 1.35, "Ni": 1.31, "Ge": 2.51, "O": -1.29}, "mean_basin_volumes_Å3": {"Zn": 10.6, "Ni": 8.6, "Ge": 6.1, "O": 11.5}}, "structure": {"cell": {"a": 5.892, "c": 8.237}, "sites": [["Zn", "4c", 0.2478, 0.2478, 0.375], ["Ni", "4a", 0, 0.2507, 0], ["Ge", "4b", 0.5, 0.2463, 0], ["O", "8d", 0.033, 0.2677, 0.7501], ["O", "8d", 0.2684, 0.481, 0.9817]], "relaxed_in": "r²SCAN+U (U = 2.4 eV on Ni)", "starting_structure": "a calculated one from the Open Quantum Materials Database"}, "ground_state": {"method": "r²SCAN+U", "program": "our DFT code", "energy_above_hull_meV_per_atom": 0, "magnetic_order": "antiferromagnetic"}, "run_times": {"this_property": ["Our DFT code, r²SCAN+U single point with Bader charges (56 atoms, 96 k-points, spin-polarised): 2.1 min on 16 vCPUs (AMD EPYC)."]}}